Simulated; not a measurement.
{"molecule": "SnEtCl2", "what": "The cross section and rate for the ionisation of dichloro(ethyl)tin by electrons, with its polarisability, in the gas", "formula": "C2H5Cl2Sn", "ligands": {"Et": "ethyl"}, "about": "Each species is calculated as one molecule in vacuum, in its lowest form found. Molecules are chosen to fill series, and some have never been made.", "series": ["The ions of MEtCl2, in the gas", "The ions of SnCl2X, in the gas", "The ions of SnEtX2, in the gas", "The ions of SnEtₙCl2, in the gas", "The ions of SnEt₃₋ₙClₙ, in the gas", "The ions of SnEtClₙ, in the gas"], "method": {"structure": "The lowest form found of the neutral, a doublet, from starts that the learned potential OrbMol-v2 proposed. It was relaxed in ωB97X-D3(BJ), in PySCF.", "cross_section": "The binary-encounter-Bethe (BEB) model of Kim and Rudd (Phys. Rev. A 50, 3954), a formula with no fitted constant, on the binding and kinetic energies of Hartree–Fock orbitals from PySCF 2.15.1. Those are in def2-TZVP. The level with the largest share (93%) of the orbital that ωB97X-D3(BJ)'s ion lacks is moved to ωB97M-V's vertical ionisation energy, as is any that lies above that, and the others keep Hartree–Fock's energies, which are often too deep. The rates depend strongly on those levels, so they're rougher than the peak. It's the total over all the ions that a collision gives, but leaves out excitation followed by autoionisation. Orbitals of like energies are listed together. Atoms beyond Ne have that basis uncontracted, and SBKJC core potentials, after Huo and Kim (Chem. Phys. Lett. 319, 576). Ionisation from those cores is left out.", "on_G₀W₀'s_levels": "The same sum, on ωB97X-D3(BJ)'s orbitals in that basis, with their binding energies from PySCF's G₀W₀ (density-fitted, by analytic continuation), and with no level moved. Each estimates a band of the photoelectron spectrum, without spin–orbit coupling, though beyond about 20 eV a real band often breaks up into satellites. Levels that DFT puts deeper than 40 eV only keep DFT's energies, and are marked so. A level's make-up is Löwdin's, in the free atoms' orbitals. Each spin has levels of its own, which only roughly stand for the ion's multiplets.", "dipole_and_polarisability": "ωB97M-V without its VV10 term, in PySCF, with all electrons in x2c-TZVPPall and diffuse functions. The polarisability is the electronic part alone, from the dipole in small static fields."}, "checks_against_measurements": ["On 13 measured peak cross sections of main-group molecules (etchants, CO2 and halides of Si, Ga, Ge and Sn), BEB on Hartree–Fock's levels is off by a mean of 1.54 Å² (20.6%), and it misses the limits that were set beforehand (20% in values, 50% in their differences, and 85% of those with the right sign). Its mean signed error is -9.8%, and its largest is 3.71 Å². Its differences between related molecules are 38% off, and 10 of the 11 that are clearly not zero have the right sign. On those 13, BEB on G₀W₀'s levels is off by 22.7%, and misses the limits too. On 7 more (alcohols, oxides of nitrogen and C2H2), which are too few to judge, the two are off by 12.5% and 20.6%, or 16.1% and 19.5% with a rough value for SiMe4.", "The rates, and the cross sections away from the peak, aren't checked.", "On 240 measured photoelectron bands up to 20 eV, of 50 small closed-shell molecules with no metal (matched in order), G₀W₀ is off by a mean of 0.24 eV (1.6%) and at most 1.0 eV, which passes the limit of 3% that was set beforehand. On 58 measured first bands of closed shells, many with heavy atoms, G₀W₀ is off by a mean of 0.15 eV (1.3%) and at most 0.5 eV, which passes the limit of 3% that was set beforehand. Radicals' aren't checked.", "On 16 measured polarisabilities (of hydrides, halides, three metallocenes and OsO4), ωB97M-V is off by a mean of 0.31 Å³ (3.6%), which passes the limit of 6% that was set beforehand, as do its trends. It had no case like this one, so this counts as unchecked."], "vertical_ionisation_energy_eV": {"ωB97M-V": 8.58, "PBE0-D3(BJ)": 8.49, "r²SCAN-D4": 8.46, "B2GP-PLYP-D3(BJ)": 8.5, "CCSD(T)": 8.54}, "Hartree–Fock_orbitals_[binding_eV,kinetic_eV,electrons]": [[9.4, 19.5, 1, "moved to the ionisation energy"], [10.8, 23.2, 1], [12.0, 24.1, 3], [12.3, 22.9, 2], [12.5, 21.6, 1], [12.9, 21.2, 3], [13.4, 21.7, 1], [13.7, 22.2, 1], [14.3, 27.5, 2], [14.9, 31.4, 2], [15.5, 23.8, 1], [16.1, 23.5, 1], [17.1, 18.0, 1], [17.3, 24.2, 2], [17.9, 16.6, 1], [23.4, 32.9, 2], [28.3, 33.0, 2], [28.9, 14.5, 3], [29.4, 15.3, 1], [306.1, 435.9, 4]], "BEB_cross_section_Å²": {"10 eV": 0.183, "12 eV": 0.517, "15 eV": 2.28, "20 eV": 6.02, "30 eV": 11.0, "50 eV": 14.8, "70 eV": 15.4, "100 eV": 14.6, "200 eV": 11.2, "500 eV": 6.39, "1000 eV": 3.82}, "its_peak": {"eV": 68, "Å²": 15.4}, "BEB_rate_coefficient_for_Maxwellian_electrons_m³_per_s": {"kT = 2 eV": {"value": 4e-16, "with_the_methods'_highest_and_lowest_ionisation_energies": [4e-16, 4.2e-16]}, "kT = 3 eV": {"value": 3.2e-15, "with_the_methods'_highest_and_lowest_ionisation_energies": [3.2e-15, 3.3e-15]}, "kT = 5 eV": {"value": 2.1e-14, "with_the_methods'_highest_and_lowest_ionisation_energies": [2.1e-14, 2.1e-14]}, "kT = 10 eV": {"value": 1.1e-13, "with_the_methods'_highest_and_lowest_ionisation_energies": [1.1e-13, 1.1e-13]}}, "on_G₀W₀'s_levels": {"G₀W₀_levels_[binding_eV,kinetic_eV,electrons,make-up]": [[8.8, 20.8, 1, "34% Sn 5p, 23% Cl 3p"], [10.6, 24.6, 1, "46% Cl 3p, 32% C 2p"], [11.2, 24.3, 3, "87% Cl 3p"], [11.5, 23.2, 2, "98% Cl 3p"], [11.8, 21.7, 1, "88% Cl 3p"], [12.1, 21.3, 3, "75% Cl 3p"], [12.8, 23.1, 2, "73% Cl 3p"], [13.4, 27.0, 2, "44% C 2p, 38% H 1s"], [13.9, 31.7, 2, "73% C 2p"], [14.6, 24.7, 1, "47% C 2p, 21% H 1s"], [15.0, 24.4, 1, "51% C 2p, 22% H 1s"], [16.0, 17.1, 1, "29% C 2p, 27% Cl 3p"], [16.1, 24.5, 2, "64% C 2p, 30% H 1s"], [16.4, 16.3, 1, "34% Sn 5s, 26% Cl 3p"], [20.9, 33.6, 2, "38% C 2s, 36% H 1s"], [24.2, 14.7, 2, "90% Cl 3s"], [24.6, 33.7, 2, "55% C 2s, 26% H 1s"], [24.8, 14.8, 2, "76% Cl 3s"], [280.2, 435.5, 4, "99% C 1s", "DFT's"]], "BEB_cross_section_Å²": {"10 eV": 0.132, "12 eV": 0.65, "15 eV": 2.98, "20 eV": 7.23, "30 eV": 12.8, "50 eV": 16.7, "70 eV": 17.1, "100 eV": 16.2, "200 eV": 12.3, "500 eV": 6.95, "1000 eV": 4.15}, "its_peak": {"eV": 65, "Å²": 17.2}, "BEB_rate_coefficient_for_Maxwellian_electrons_m³_per_s": {"kT = 2 eV": 4.7e-16, "kT = 3 eV": 3.9e-15, "kT = 5 eV": 2.5e-14, "kT = 10 eV": 1.3e-13}, "agreement": "Its first level, at 8.85 eV, is 3% above ωB97M-V's vertical ionisation energy. Its peak is 12% above that on Hartree–Fock's levels, and its rate at kT = 3 eV is 21% above theirs."}, "in_ωB97M-V": {"dipole_moment_D": 3.67, "mean_polarisability_Å³": 14.6}, "atoms_in_ωB97X-D3(BJ)_Å": "Sn 0.000 0.000 0.000; C 0.351 -0.549 -2.962; C 0.526 -1.314 -1.654; H -0.682 -0.222 -3.098; H 0.614 -1.193 -3.808; H 0.993 0.333 -2.998; H -0.128 -2.184 -1.578; H 1.557 -1.625 -1.478; Cl 1.391 1.867 -0.245; Cl -2.127 0.823 -0.525", "run_times": ["ωB97X-D3(BJ) relaxations of a neutral species, with its vibrations, and its single points in four functionals and with spin–orbit coupling, and its ions at that structure, its Hartree–Fock orbitals and its dipole in small fields, in PySCF (10 atoms): 747 s on 8 vCPUs (AMD EPYC).", "ωB97X-D3(BJ) single points of a neutral and its cation, with the neutral's Hartree–Fock orbitals and G0W0 levels, in PySCF (10 atoms): 130 s on 4 vCPUs (Intel Xeon)."]}